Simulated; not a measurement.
{"formula": "MnAlSi", "space_group": "I4mm", "property": "point defect", "of": {"defect": "Si vacancy"}, "method": {"name": "DD-RSH-CAM supercell at one k-point, with the atoms held where r²SCAN left them after a search in PBEsol, and corrected for its size", "program": "VASP 6.6.1, with our DFT code for the band gap and the permittivities, and pydefect 0.10.1 for the correction", "known_error": "This sort of defect wasn't checked systematically, but donors' levels deeper than 0.1 eV were 0.4 eV from measured ones on average, and anion vacancies' 0.2 eV."}, "notes": ["Charges from +2 to −4 were calculated, in a supercell of 60 atoms whose images lie 9.5 Å apart. There, at one mean-value k-point, away from Γ, VASP relaxed ten defect structures with PBEsol, and then, with r²SCAN, the best at each charge that the defect held. A relaxation stops, often at its first step in the second functional, once it is predicted to gain under 4 meV more in the first or 8 meV in the second, and that gain is counted. One that runs out of steps may have up to 50 meV left. The size correction (after Kumagai and Oba) uses a static permittivity of 37 to 43 by axis.", "VASP then ran DD-RSH-CAM on three of the defect's structures and on the perfect cell, with the atoms held. Those are the states that were stable in r²SCAN or might become so, and the hybrid hasn't tested any other charge. The valence-band top is the perfect cell's highest level, moved by r²SCAN's step from its k-point to the true top, and the gap of 2.4 eV is DD-RSH-CAM's by our DFT code. DD-RSH-CAM's share of exact exchange falls from 100% at short range to 5% at long range, which is the inverse of the crystal's electronic permittivity, and is half way between at 0.3 Å. Where a band edge is made of d levels whose shell isn't full, DD-RSH-CAM's gap can be far too wide: by 1 to 3 eV in the monoxides from MnO to NiO (Liu et al., 2020, J. Phys.: Condens. Matter 32, 015502). In our tests it is 0.7 eV too wide in TiO₂, whose shell is empty, and in LiCoO₂, whose cobalt has no moment, it is 6.5 eV where HSE06 gives 4.2.", "The remaining notes are on the crystal's structure and ground state.", "In an intermetallic compound, boride, carbide or silicide of a transition metal, the gap in r²SCAN can be too wide as well as too narrow."], "caution": "Some of these results are doubtful; see the notes after them.", "structure": {"cell": {"a": 2.998, "c": 7.925}, "sites": [["Mn", "2a", 0, 0, 0], ["Al", "2a", 0, 0, 0.3272], ["Si", "2a", 0, 0, 0.6419]], "relaxed_in": "r²SCAN", "starting_structure": "a calculated one from the Alexandria database"}, "values": {"host_band_gap_eV": 2.4, "stable_charges": null, "transition_levels": [{"charges": "0/-1", "above_valence_band_eV": null, "below_conduction_band_eV": null}, {"charges": "-1/-2", "above_valence_band_eV": null, "below_conduction_band_eV": null}, {"charges": "-2/-3", "above_valence_band_eV": null, "below_conduction_band_eV": null}]}, "ground_state": {"method": "r²SCAN", "program": "our DFT code", "energy_above_hull_meV_per_atom": 30, "magnetic_order": "none"}, "notes_on_the_results": {"notes": ["As the Fermi level rises through the gap, the defect's charge seems to go from 0 to −1, then −2, then −3. (0/−1) isn't settled: at a charge of 0, a further hole may well be held like the one before it, but this method can't show by how much. (−1/−2) isn't settled: at a charge of −1, a further hole may well be held like the one before it, but this method can't show by how much. (−2/−3) isn't settled: at a charge of −2, a further hole may well be held like the one before it, but this method can't show by how much. It isn't known whether the defect can turn positive.", "Counting from the valence-band top, the study from r²SCAN's energies, in HSE06's gap of 2.0 eV, has (0/−1) not settled; (−1/−2) not settled; (−2/−3) not settled; (−3/−4) at 1.29 eV. That puts (−3/−4) 0.75 eV below HSE06's conduction-band bottom. Not all of that study's levels are settled.", "At a charge of −3, with one unpaired electron, its 5 nearest Mn (at first 2.40 to 2.84 Å away) move about 0.1 Å outwards, and its 5 nearest Al (at first 2.49 to 2.58 Å away) move about 0.15 Å inwards.", "At a charge of −3, DD-RSH-CAM leaves a force of 1.9 eV/Å, net of any in the perfect cell, on an atom, so that state might gain up to some tenths of an eV by relaxing.", "At a charge of −3 the host's own atoms have taken moments in the hybrid, which the runs without spin lack. That can make it far too stable, so these levels and energies can't be trusted.", "These further numbers aren't settled. By DD-RSH-CAM's own states, at −2, −3 and −4, (−2/−3) lies 18.11 eV inside the valence band. A level so far inside a band says little of the defect, since one of its two states is then far from the lowest at its charge.", "The remaining notes are on the crystal's structure and ground state.", "The crystal lies 30 meV per atom above another structure of this formula, one from our own calculations in space group P4/nmm."]}, "run_times": {"this_property": ["Our DFT code, r²SCAN DFPT permittivity and Born charges with their ground state (3 atoms, 800 k-points, further k-points of its own for the field's response): 9 s on 4 vCPUs (AMD EPYC).", "Our DFT code, RPA@r²SCAN dielectric matrix at one q-point with its ground state (3 atoms, 16 k-points, 320 empty bands, 150 eV screening cutoff): 3 s on 4 vCPUs (AMD EPYC).", "Our DFT code, DD-RSH-CAM single point (3 atoms, 512 k-points): 9.9 min on 16 vCPUs (AMD EPYC).", "Our DFT code, DD-RSH-CAM's screened stand-in single point with band energies (3 atoms, 512 k-points, bands at 5 k-points): 9.6 min on 16 vCPUs (AMD EPYC).", "Our DFT code, r²SCAN single point (3 atoms, 243 k-points): 5 s on 4 vCPUs (AMD EPYC).", "Our DFT code, HSE06 single point with band energies (3 atoms, 512 k-points, bands at 5 k-points): 7.5 min on 16 vCPUs (AMD EPYC).", "Our DFT code, r²SCAN single point with band energies (3 atoms, 512 k-points, bands at 4 k-points): 5 s on 4 vCPUs (AMD EPYC).", "Our DFT code, r²SCAN DFPT Γ-point phonons, permittivity and Born charges with their ground state (3 atoms, 800 k-points, further k-points of its own for the field's response): 6 s on 16 vCPUs (AMD EPYC).", "pydefect, finite-size charge corrections, 13 runs: 2 to 3 s each on 4 vCPUs, summing to 32 s.", "Its runs, timed or not, include those on the perfect crystal, and the semilocal search for the defect's structures."]}}